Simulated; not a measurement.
{"material": "amorphous Hf₆₆Sc₂₂Si₁₂ oxynitride with 22% N", "family": "amorphous high-κ oxides", "design": {"base": "Hf", "second": "Si", "second_percent": 12, "third": "Sc", "third_percent": 22, "fourth": null, "fourth_percent": 0, "nitrogen": 22}, "nominal_atomic_percent": {"Hf": 24.42, "N": 13.86, "O": 49.14, "Sc": 8.14, "Si": 4.44}, "method": "One cell of this glass, which learned potentials quenched from the melt and DFT then relaxed. One cell's values scatter about the glass's. Springs kept the hot anions from pairing. So fast a quench leaves more disorder than a real glass has, and the composition may really crystallise or unmix. VASP then calculated the cells in r²SCAN+rVV10 at one k-point, without spin. A cell counts as relaxed if no force is over 0.15 eV/Å. A learned potential proposes how the ions follow a strain or a field, and directions in which it slides are pinned. That can leave one cell's modulus a fifth too high. The moduli are Voigt's averages, an upper bound. Neighbours are counted within 1.32 times the cation's usual distance to its three nearest anions, and their means are over the cations. The mean bond length averages each kind of bond's median. The formation energy is from the elements' crystals and molecules, whose runs had their own cutoff and k-meshes, with no correction. The electrons' responses are plain r²SCAN's. The spectrum is of independent electrons on a finer mesh, with the empty bands raised by HSE06's shift. Tauc's line is fitted where α is 30,000 to 200,000 per cm, and no gap is given where it ends well below the cells' lowest transitions. The index is at 633 nm, from ε∞ in a finite field, with that spectrum's dispersion.", "check_against_measurements": {"summary": "Against measurements on dense films and bulk glasses of oxides and oxynitrides, this method's mean error, and its root-mean-square error in a change, were: density 1% low and 5% (45 cases); Young's modulus 18% low and 21% (29 cases); index 1% high and 3% (34 cases); dielectric constant κ 3% low and 37% (76 cases); Tauc gap 13% low and 23% (31 cases, and 1 with no value). Over amorphous materials of all sorts, they were 1% high and 2% for 50 bond lengths, and 1% high and 13% for 53 coordination numbers. No formation energy or thermal conductivity was compared.", "properties": {"density": {"bar": "met", "least_change_taken_as_resolved": "12%"}, "Young's modulus": {"bar": "missed, with an error in a change of 21% (23% among films), against a bar of 11% and 64% for predicting no change", "least_change_taken_as_resolved": "26%"}, "refractive index": {"bar": "missed, with an error in a change of 4.1% among films, against a bar of 3.5% and 19% for predicting no change", "least_change_taken_as_resolved": "7%"}, "dielectric constant κ": {"bar": "missed, with an error in a change of 37% (45% among films), against a bar of 15% and 90% for predicting no change", "least_change_taken_as_resolved": "57%"}, "Tauc gap": {"bar": "missed, with an error in a change of 23%, against a bar of 9% and 39% for predicting no change", "least_change_taken_as_resolved": "26%"}, "mean bond length": {"bar": "missed, with an error in a change of 2.7% among films, against a bar of 2% and 22% for predicting no change", "least_change_taken_as_resolved": "4%"}, "mean coordination number": {"bar": "missed, with an error in a change of 13% (15% among films), against a bar of 10% and 69% for predicting no change", "least_change_taken_as_resolved": "17%"}}}, "atoms_in_the_cell": {"Hf": 24, "N": 14, "O": 49, "Sc": 8, "Si": 5}, "density_g_per_cm3": 7.936, "youngs_modulus_gpa": 131.416, "mean_coordination": 5.865, "mean_bond_length_angstrom": 2.089, "formation_energy_ev_per_atom": -3.166, "static_dielectric_constant": 21.435, "refractive_index": 2.211, "tauc_gap_ev": 3.985, "bulk_modulus_gpa": 125.496, "shear_modulus_gpa": 49.573, "electronic_dielectric_constant": 4.693, "hse06_gap_between_levels_at_gamma_ev": 3.943, "failures": [], "structure_from_the_learned_potential": {"cubic_cell_side_angstrom": 10.666, "positions_angstrom": {"Hf": [[2.934, 0.49, 5.82], [10.263, 7.152, 3.466], [8.412, 8.102, 6.054], [2.91, 6.974, 5.437], [2.881, 5.512, 8.462], [6.575, 0.924, 9.661], [6.504, 0.053, 3.768], [8.375, 3.648, 4.734], [5.627, 9.425, 6.677], [0.906, 8.48, 0.422], [8.159, 3.511, 7.852], [6.452, 6.865, 3.239], [0.996, 4.87, 2.105], [3.155, 8.419, 8.788], [5.901, 6.028, 6.775], [1.516, 9.648, 3.408], [0.546, 3.33, 9.316], [6.085, 6.27, 10.075], [4.647, 9.572, 1.192], [10.413, 1.396, 5.984], [8.32, 9.034, 1.284], [3.202, 0.917, 8.888], [0.09, 5.971, 6.811], [5.766, 2.204, 6.088]], "N": [[4.728, 1.613, 9.844], [6.782, 3.248, 0.584], [3.985, 5.321, 6.737], [0.964, 3.482, 0.715], [9.138, 4.053, 9.787], [1.401, 1.377, 9.901], [2.274, 7.092, 10.154], [5.126, 0.277, 5.381], [4.87, 3.818, 2.317], [9.663, 9.374, 10.434], [10.264, 7.54, 5.476], [4.17, 5.132, 10.154], [2.029, 7.317, 7.322], [6.379, 5.909, 1.432]], "O": [[9.476, 7.16, 8.07], [7.873, 7.35, 10.337], [4.798, 7.201, 8.596], [9.169, 2.694, 1.681], [3.753, 9.973, 7.5], [6.937, 1.984, 4.256], [9.455, 9.707, 7.391], [6.698, 10.189, 8.268], [0.82, 0.828, 1.899], [4.644, 7.58, 0.585], [4.457, 6.08, 3.9], [4.321, 2.956, 4.923], [8.35, 7.595, 2.803], [1.641, 7.415, 3.649], [1.576, 2.136, 5.627], [2.251, 9.163, 5.341], [6.875, 5.25, 8.474], [1.209, 0.248, 7.168], [2.255, 3.608, 8.199], [4.782, 7.775, 5.89], [6.991, 7.838, 7.445], [1.569, 5.298, 5.661], [10.549, 8.897, 2.284], [10.18, 5.169, 3.4], [10.627, 10.601, 4.545], [6.745, 4.115, 6.138], [5.87, 8.752, 2.796], [5.133, 0.534, 2.342], [6.628, 9.848, 0.31], [2.458, 4.105, 3.427], [3.854, 1.859, 7.134], [3.761, 9.899, 10.059], [9.953, 2.511, 4.285], [7.307, 9.515, 5.269], [8.197, 10.573, 2.562], [8.434, 2.163, 6.255], [10.149, 2.16, 8.027], [0.095, 6.543, 1.023], [2.934, 5.824, 1.813], [6.6, 2.284, 8.061], [8.5, 1.484, 10.08], [2.526, 9.218, 1.628], [3.099, 2.05, 1.317], [7.252, 6.629, 5.176], [0.593, 5.359, 8.752], [2.769, 0.512, 3.806], [9.327, 4.602, 6.423], [7.316, 4.556, 3.302], [1.248, 9.302, 9.142]], "Sc": [[2.797, 3.657, 6.051], [0.718, 8.961, 6.873], [4.578, 3.221, 0.286], [10.51, 0.214, 9.064], [3.966, 2.013, 3.136], [9.761, 1.187, 2.816], [8.246, 8.776, 8.89], [9.593, 6.098, 9.895]], "Si": [[8.44, 2.931, 0.272], [3.803, 4.92, 2.969], [6.474, 4.287, 1.919], [3.492, 6.421, 0.397], [1.555, 1.867, 0.872]]}}, "structure_relaxed_by_dft": {"cubic_cell_side_angstrom": 10.644, "positions_angstrom": {"Hf": [[2.943, 0.495, 5.794], [10.236, 7.144, 3.451], [8.395, 8.068, 6.055], [2.91, 6.979, 5.411], [2.876, 5.486, 8.432], [6.561, 0.962, 9.668], [6.51, 0.048, 3.762], [8.364, 3.681, 4.723], [5.625, 9.406, 6.674], [0.928, 8.477, 0.416], [8.146, 3.518, 7.843], [6.447, 6.816, 3.236], [0.952, 4.843, 2.134], [3.165, 8.385, 8.773], [5.879, 6.016, 6.762], [1.507, 9.641, 3.394], [0.537, 3.327, 9.304], [6.089, 6.253, 10.046], [4.646, 9.544, 1.187], [10.377, 1.392, 5.985], [8.308, 9.005, 1.279], [3.177, 0.888, 8.851], [0.097, 5.98, 6.798], [5.774, 2.198, 6.083]], "N": [[4.699, 1.611, 9.809], [6.753, 3.187, 0.584], [3.975, 5.296, 6.711], [0.978, 3.47, 0.729], [9.118, 4.072, 9.799], [1.391, 1.373, 9.889], [2.253, 7.077, 10.143], [5.121, 0.272, 5.361], [4.843, 3.801, 2.305], [9.655, 9.344, 10.395], [10.259, 7.555, 5.461], [4.156, 5.118, 10.127], [2.013, 7.311, 7.301], [6.373, 5.88, 1.412]], "O": [[9.442, 7.166, 8.038], [7.851, 7.351, 10.326], [4.792, 7.158, 8.55], [9.151, 2.731, 1.712], [3.742, 9.929, 7.468], [6.933, 1.979, 4.237], [9.448, 9.729, 7.377], [6.678, 10.202, 8.255], [0.804, 0.813, 1.907], [4.64, 7.554, 0.559], [4.438, 6.061, 3.89], [4.307, 2.925, 4.904], [8.327, 7.567, 2.792], [1.637, 7.398, 3.629], [1.567, 2.122, 5.606], [2.263, 9.147, 5.314], [6.877, 5.235, 8.457], [1.228, 0.268, 7.165], [2.248, 3.585, 8.181], [4.784, 7.752, 5.868], [6.969, 7.834, 7.45], [1.567, 5.299, 5.657], [10.524, 8.878, 2.258], [10.11, 5.153, 3.45], [10.607, 10.578, 4.537], [6.724, 4.11, 6.116], [5.861, 8.711, 2.779], [5.149, 0.523, 2.323], [6.63, 9.829, 0.291], [2.426, 4.096, 3.438], [3.865, 1.851, 7.116], [3.785, 9.866, 10.023], [9.934, 2.514, 4.3], [7.301, 9.488, 5.259], [8.195, 10.55, 2.55], [8.396, 2.168, 6.24], [10.132, 2.182, 8.0], [0.084, 6.507, 1.044], [2.909, 5.791, 1.807], [6.588, 2.297, 8.057], [8.525, 1.491, 10.066], [2.538, 9.21, 1.623], [3.092, 2.005, 1.33], [7.246, 6.601, 5.175], [0.586, 5.352, 8.733], [2.762, 0.519, 3.785], [9.296, 4.616, 6.425], [7.265, 4.569, 3.298], [1.287, 9.311, 9.132]], "Sc": [[2.78, 3.644, 6.008], [0.738, 8.965, 6.84], [4.512, 3.204, 0.278], [10.482, 0.209, 9.046], [3.993, 1.982, 3.127], [9.732, 1.195, 2.831], [8.209, 8.792, 8.873], [9.589, 6.107, 9.876]], "Si": [[8.427, 2.932, 0.288], [3.777, 4.896, 2.967], [6.448, 4.257, 1.902], [3.476, 6.396, 0.398], [1.548, 1.85, 0.879]]}}, "run_times": ["melt and quench on the learned potential PET-MAD-S 1.6 (with VASP's single points, to correct its pressure), 6 runs (100 atoms): 5,963 to 9,784 s each on 4 vCPUs (AMD EPYC).", "r²SCAN+rVV10 relaxation in VASP, 6 runs (100 atoms): 321 to 1,356 s each on 16 vCPUs (AMD EPYC, Intel Xeon).", "r²SCAN response to a field in VASP, 4 runs (100 atoms): 1,177 to 2,748 s each on 16 vCPUs (AMD EPYC, Intel Xeon).", "r²SCAN+rVV10 force constants in VASP, 4 runs (100 atoms): 769 to 1,359 s each on 16 vCPUs (AMD EPYC).", "r²SCAN+rVV10 elastic constants in VASP, 6 runs (100 atoms): 813 to 1,698 s each on 16 vCPUs (AMD EPYC, Intel Xeon).", "HSE06 levels in VASP, 4 runs (100 atoms): 149 to 350 s each on 16 vCPUs (AMD EPYC, Intel Xeon).", "r²SCAN optical spectrum in VASP, 4 runs (100 atoms): 512 to 1,264 s each on 16 vCPUs (AMD EPYC)."]}